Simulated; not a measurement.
{"formula": "Tl2RuBr6", "space_group": "C2/m", "property": "effective masses", "method": {"name": "r²SCAN+rVV10 without spin–orbit coupling or phonons, as the bare bands' conductivity masses, averaged over each edge's carriers at 300 K", "program": "The DFT code and BoltzTraP2 26.3.1"}, "notes": ["A carrier's mass is the harmonic mean over directions.", "The distance to the next band is the least at one k-point, among the states within 0.1 eV of the edge.", "Spin–orbit coupling on its heavy atoms can change the masses markedly.", "The moments are held in their order, which a real crystal may have lost at 300 K. Another order, even of nearly the same energy, can halve or double a heavy mass.", "The remaining notes are on the crystal's structure and ground state.", "Without a U, the gap in r²SCAN+rVV10 of a compound with moments on an open d shell can be several times too narrow.", "The magnetic orders were compared without spin–orbit coupling, which is strong on Ru, and can change which is lowest.", "r²SCAN+rVV10 can choose the wrong magnetic order, or give one to a crystal that really has none."], "caution": "Some of these results are doubtful; see the notes after them.", "structure": {"cell": {"a": 9.823, "b": 10.733, "c": 6.987, "beta": 134.65}, "sites": [["Tl", "4g", 0, 0.2535, 0], ["Ru", "2c", 0, 0, 0.5], ["Br", "4h", 0, 0.2334, 0.5], ["Br", "4i", 0.2046, 0, 0.9916], ["Br", "4i", 0.2891, 0, 0.5813]], "relaxed_in": "r²SCAN+rVV10", "starting_structure": "a calculated one, made by putting other elements into a structure from the Materials Project or the Crystallography Open Database and relaxing it with the learned potential PET-OMat"}, "values": {"electron_mass_mₑ": 4.7, "electron_masses_by_direction_mₑ": {"at 4° from the normal to the bc plane": 3.7, "along b": 4.8, "at 4° from c": 6.0}, "electron_density_of_states_mass_mₑ": 3.5, "effective_density_of_conduction_states_at_300_K_per_cm3": 1.7e+20, "distance_to_the_next_conduction_band_of_its_spin_eV": 0.0, "hole_mass_mₑ": 2.6, "hole_masses_by_direction_mₑ": {"normal to the ab plane": 1.6, "along b": 2.0, "along a": 32}, "hole_density_of_states_mass_mₑ": 3.5, "effective_density_of_valence_states_at_300_K_per_cm3": 1.6e+20, "distance_to_the_next_valence_band_of_its_spin_eV": 0.39}, "ground_state": {"method": "r²SCAN+rVV10", "program": "dft", "energy_above_hull_meV_per_atom": 0, "magnetic_order": "antiferromagnetic"}, "notes_on_the_results": {"notes": ["The gap of these bands, 0.22 eV, is well under HSE06's, 1.29, so their edges may be other states than the real ones, or have other shapes.", "The magnetic cell is twice as large as the crystal's primitive cell. That folds the bands, so the next band can be the same one, brought from another wavevector."], "on_the_method": {"known_error": "We have no test on magnets or on bands as narrow as its electrons', whose masses depend strongly on the functional, and whose real carriers often hop as small polarons."}}, "run_times": {"this_property": ["r²SCAN+rVV10 single point with band energies, 5 runs (18 atoms, 192 k-points, spin-polarised): from 24 s (bands at 34 k-points) to 1.9 min (bands at 320 k-points) on 16 vCPUs, summing to 7.3 min.", "BoltzTraP2, band interpolation and Boltzmann transport (18 atoms, 8 bands, 444 irreducible k-points): 4 s on 4 vCPUs (AMD EPYC).", "Together these used 1.9 vCPU-hours."]}}